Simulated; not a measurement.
{"material": "amorphous Sb₄₃Ag₇Se₅₀", "nominal_atomic_percent": {"Ag": 7.0, "Sb": 43.0, "Se": 50.0}, "how_its_cells_were_made": "The learned potential PET-MAD-S 1.6 cooled 6 melts of about 100 atoms (starting temperature 1000 to 1100 K) at 8.1 to 8.8 K/ps, under 1 GPa and with its pressure corrected to DFT's, to 45% of their starting temperature, and then to 300 K in a few ps. VASP, in r²SCAN+rVV10 without spin, then relaxed each glass's atoms and volume at 0 K. The melts were cooled under a load, which was chosen to bring six trial glasses near their measured densities. So fast a quench leaves more disorder than a real glass has, and the composition may really crystallise or unmix.", "cell": "Number 3 of 6. One cell's values scatter about the glass's.", "atoms_in_the_cell": {"Ag": 7, "Sb": 43, "Se": 50}, "structure": {"method": "A learned potential's quench, last relaxed in r²SCAN+rVV10 by our DFT code.", "cubic_cell_side_angstrom": 14.49, "positions_angstrom": {"Ag": [[0.55, 9.9, 14.02], [5.58, 7.55, 8.81], [7.24, 5.56, 12.37], [2.32, 13.12, 9.35], [3.84, 4.54, 10.91], [13.04, 4.07, 4.96], [7.76, 10.94, 5.59]], "Sb": [[0.73, 12.12, 1.55], [8.39, 6.3, 6.08], [10.0, 0.6, 7.86], [3.81, 0.39, 1.95], [9.27, 5.45, 8.71], [11.3, 5.58, 1.77], [3.44, 0.89, 12.48], [12.12, 6.13, 13.57], [3.94, 3.01, 8.47], [10.78, 7.58, 5.05], [5.38, 3.04, 12.55], [9.79, 11.17, 12.17], [9.17, 13.77, 4.31], [5.94, 2.99, 2.11], [13.14, 8.94, 2.83], [10.88, 11.56, 1.47], [1.99, 1.96, 0.29], [3.69, 7.16, 14.03], [2.52, 10.37, 11.34], [7.46, 2.11, 10.19], [0.48, 6.62, 13.49], [13.62, 14.4, 8.57], [12.66, 0.9, 1.71], [5.31, 10.75, 9.0], [0.64, 4.31, 1.54], [9.87, 2.81, 3.46], [9.55, 2.35, 14.19], [12.39, 10.56, 6.9], [5.15, 3.74, 5.91], [1.69, 6.32, 5.3], [1.89, 1.59, 6.94], [0.6, 4.59, 9.74], [8.83, 5.05, 0.15], [5.55, 7.97, 4.71], [6.31, 10.08, 13.08], [3.04, 5.01, 3.07], [5.46, 14.28, 6.54], [12.16, 2.81, 11.32], [8.32, 2.95, 7.58], [4.7, 11.06, 3.18], [13.41, 11.34, 10.83], [10.06, 8.87, 9.06], [1.42, 7.36, 9.34]], "Se": [[3.2, 9.79, 13.89], [8.71, 10.08, 14.24], [11.56, 12.48, 13.64], [4.48, 4.22, 0.23], [0.93, 10.11, 3.24], [10.32, 10.17, 5.18], [9.98, 7.69, 2.54], [3.27, 2.41, 4.69], [1.35, 4.47, 12.27], [9.63, 3.54, 11.71], [14.26, 2.43, 3.2], [12.61, 5.18, 10.32], [6.31, 7.63, 13.92], [10.53, 4.25, 5.46], [12.8, 9.08, 0.28], [7.72, 4.86, 2.51], [0.08, 8.21, 11.4], [7.12, 9.61, 10.55], [2.15, 13.41, 3.3], [7.79, 1.49, 4.43], [7.19, 1.43, 0.47], [12.36, 8.17, 7.96], [7.03, 8.48, 6.86], [5.86, 13.23, 4.01], [9.25, 13.57, 1.73], [0.02, 0.31, 14.38], [13.73, 6.39, 3.21], [12.09, 2.07, 8.31], [4.36, 12.31, 10.89], [12.53, 3.53, 13.9], [10.72, 11.41, 8.7], [0.46, 11.22, 8.77], [3.02, 13.56, 6.76], [5.17, 0.87, 9.22], [6.92, 5.43, 9.78], [10.71, 8.78, 11.56], [6.96, 9.73, 3.23], [12.47, 13.78, 10.77], [4.06, 13.48, 14.26], [0.91, 12.12, 12.37], [12.97, 12.9, 2.77], [3.69, 7.17, 10.55], [3.98, 6.05, 6.65], [11.35, 0.8, 4.55], [9.04, 0.05, 10.2], [3.87, 9.85, 5.35], [1.11, 1.02, 9.73], [6.92, 12.37, 7.69], [3.24, 7.5, 2.09], [0.54, 4.42, 6.59]]}}, "density": {"method": "The volume that VASP's r²SCAN+rVV10 gave after the learned potential's quench.", "known_error": "It was about 4% under the measured density in 32 chalcogenide glasses and films.", "g_per_cm3": 5.43}, "thermal_conductivity": {"method": "Calculated by the harmonic theory of Allen and Feldman, in r²SCAN+rVV10 without spin, by our plane-wave PAW DFT code. That relaxed the cell's atoms again at its volume, to 0.003 eV/Å, and found its force constants by perturbation theory, at 420 eV and Γ. They were interpolated to 4×4×4 wavevectors, with the long-ranged forces of the Born charges. A mode's diffusivity sums its couplings to the others by the heat flux, and we gave that sum's delta function a Gaussian's standard deviation of 0.32 meV, which is four spacings of the lower half of the modes. The modes have Bose–Einstein statistics, and the structure is frozen at every temperature. Anharmonicity, the long free paths of sound waves, any electrons' heat and a film's interfaces are left out.", "known_error": "It usually reads low, and it failed its check on changes. For about 35 chalcogenide glasses and films at room temperature, it gave a median of about 0.75 of the measured value, and 0.6 to 1.15 for eight in ten. Most bulk selenides read about 0.7, as did Ge₂Sb₂Te₅, the best-measured film, while one laboratory's films and two Te-rich glasses mostly read high. It followed the changes among bulk Ge–Ga–Se glasses, but among like tellurides it did worse than assuming none. Other temperatures are unchecked, and many such glasses soften or crystallise below 600 K.", "at_300_k_w_per_m_k": 0.161, "along_x_y_and_z_at_300_k_w_per_m_k": [0.174, 0.157, 0.151], "by_temperature_w_per_m_k": {"100 K": 0.145, "150 K": 0.154, "200 K": 0.158, "250 K": 0.16, "300 K": 0.161, "400 K": 0.162, "500 K": 0.162, "600 K": 0.163}}, "dielectric_response": {"method": "Perturbation theory in r²SCAN+rVV10 by our DFT code, on one shifted k-point, with the ions' part from the harmonic modes at Γ. One soft mode can dominate that part in a cell.", "known_error": "These weren't checked against measurements, and defect levels in a quenched cell's gap can inflate them. In 99 chalcogenide cells the electronic constant was a median 6% above that of a method in VASP, and the static one 9%. In this cell, the program warned that the k-points may be too few for this response.", "electronic_dielectric_constant": 13.4, "static_dielectric_constant": 32.9, "mean_born_charges_e": {"Ag": 1.06, "Sb": 2.41, "Se": -2.22}}, "run_times": ["r²SCAN+rVV10 relaxation, perturbation theory with a field and Allen–Feldman sums in our DFT code (100 atoms): 4,053 s on 16 vCPUs (AMD EPYC)."]}